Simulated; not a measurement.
{"formula": "Na2CaP2O7", "space_group": "P-1", "property": "phonon spectrum", "method": {"name": "harmonic phonons by finite displacements in r²SCAN", "program": "The DFT code for the forces and phonopy 4.13 for the interpolation, with our own scripts for the force constants and sums", "known_error": "In our tests of r²SCAN on insulators without moments, the highest optical frequency at Γ, without any longitudinal shift, was typically 1.3% from the measured one (91 crystals) and the entropy at 298 K 1.2% (62), with nine in ten within about 6 and 4%, but one soft polar mode was 30% too low."}, "notes": ["The force constants are from frozen waves at 8 distinct wavevectors, on a superlattice that is at least 10 Å across.", "The LO–TO splitting is from Born charges and ε∞ found by perturbation theory with r²SCAN.", "The optical frequencies at Γ are without the shift of the longitudinal modes.", "The sums over the modes are given whether or not the crystal survives to each temperature, and leave out anharmonicity and thermal expansion.", "An instability between the calculated wavevectors could be missed, as could a weak one to a uniform strain.", "The Debye temperature is that of a Debye spectrum with the same mean frequency, and can lie far from the usual one, which rests on the sound waves.", "The dispersion's lines are in the reciprocal axes of the conventional cell, and run from Γ up to the wave that doubles the primitive cell. A point with * is interpolated, which is least sure for the lowest branches, and can make a real mode imaginary. At ζ = 0 the longitudinal modes have their shift for that direction.", "Wavevectors q are in the reciprocal axes of the conventional cell.", "The remaining notes are on the crystal's structure and ground state.", "The gap in r²SCAN is typically 20 to 30% too narrow, by our tests."], "values": {"has_imaginary_modes": false, "highest_frequency_cm-1": 1206, "optical_frequencies_at_gamma_cm-1": [68, 82, 91, 98, 106, 106, 118, 125, 129, 134, 139, 141, 151, 153, 161, 164, 176, 187, 189, 197, 205, 211, 215, 223, 229, 232, 238, 251, 258, 268, 278, 285, 290, 342, 351, 354, 360, 366, 375, 418, 430, 479, 482, 513, 523, 525, 530, 538, 545, 569, 575, 620, 626, 725, 745, 886, 886, 986, 988, 1026, 1042, 1105, 1107, 1109, 1109, 1122, 1128, 1154, 1167], "highest_longitudinal_frequency_at_gamma_cm-1": 1206, "frequencies_at_zone_boundary_cm-1": {"q = (0, 1/2, 1/2)": [38, 60, 67, 91, 91, 94, 105, 112, 116, 122, 133, 133, 138, 145, 149, 160, 166, 166, 175, 178, 184, 193, 196, 198, 204, 207, 211, 212, 217, 232, 243, 248, 257, 261, 299, 315, 352, 353, 355, 362, 382, 387, 419, 429, 483, 484, 520, 527, 530, 534, 542, 568, 569, 577, 618, 627, 728, 746, 882, 969, 986, 998, 1027, 1042, 1103, 1106, 1108, 1111, 1123, 1127, 1142, 1203], "q = (1/2, 0, 1/2)": [40, 63, 81, 85, 91, 95, 110, 117, 120, 120, 133, 134, 142, 145, 156, 163, 169, 173, 175, 177, 188, 194, 201, 201, 211, 219, 221, 225, 228, 232, 246, 255, 260, 264, 289, 305, 350, 352, 358, 361, 375, 380, 428, 430, 478, 480, 518, 527, 528, 533, 537, 549, 575, 576, 619, 620, 734, 736, 880, 882, 985, 986, 1030, 1032, 1110, 1110, 1118, 1125, 1129, 1137, 1194, 1201], "q = (0, 0, 1/2)": [48, 53, 57, 63, 86, 93, 100, 116, 118, 119, 126, 129, 134, 136, 141, 147, 157, 161, 168, 169, 180, 190, 195, 204, 204, 211, 225, 230, 230, 242, 253, 264, 281, 285, 290, 292, 349, 351, 354, 359, 372, 379, 421, 428, 481, 486, 522, 522, 525, 534, 545, 547, 570, 573, 621, 623, 735, 745, 890, 895, 986, 988, 1029, 1041, 1107, 1108, 1113, 1117, 1124, 1131, 1178, 1197], "q = (0, 1/2, 0)": [54, 81, 83, 91, 95, 97, 103, 108, 112, 115, 124, 130, 131, 143, 144, 148, 157, 162, 162, 178, 180, 192, 195, 201, 209, 211, 217, 219, 229, 237, 245, 250, 260, 272, 297, 311, 349, 353, 358, 360, 372, 378, 421, 426, 483, 485, 521, 528, 531, 534, 544, 567, 571, 574, 619, 627, 725, 747, 910, 917, 987, 988, 1029, 1041, 1106, 1107, 1114, 1116, 1127, 1134, 1153, 1194], "q = (1/2, 0, 0)": [57, 62, 79, 84, 100, 100, 107, 112, 113, 125, 125, 130, 132, 138, 150, 155, 162, 167, 170, 180, 190, 195, 207, 211, 215, 224, 226, 229, 232, 248, 250, 254, 258, 266, 291, 294, 349, 351, 358, 358, 368, 371, 429, 434, 478, 479, 517, 518, 532, 534, 542, 543, 577, 578, 620, 622, 732, 736, 878, 880, 985, 985, 1030, 1032, 1110, 1116, 1121, 1125, 1138, 1138, 1190, 1194], "q = (1/2, 1/2, 0)": [60, 64, 69, 76, 93, 98, 103, 107, 113, 124, 125, 134, 139, 139, 144, 159, 160, 167, 172, 179, 191, 192, 207, 207, 212, 219, 221, 232, 235, 239, 250, 255, 268, 270, 286, 297, 340, 349, 355, 360, 363, 376, 425, 426, 478, 481, 522, 525, 536, 537, 541, 546, 580, 582, 621, 621, 731, 735, 889, 891, 985, 985, 1031, 1032, 1105, 1110, 1129, 1129, 1144, 1153, 1173, 1177], "q = (1/2, 1/2, 1/2)": [69, 83, 84, 88, 89, 103, 103, 108, 111, 116, 120, 134, 137, 141, 147, 153, 163, 168, 173, 187, 189, 195, 202, 203, 212, 216, 217, 225, 230, 234, 255, 261, 271, 272, 285, 289, 348, 351, 355, 357, 370, 374, 426, 428, 477, 483, 518, 524, 538, 538, 541, 552, 578, 580, 620, 620, 732, 735, 890, 894, 985, 985, 1031, 1032, 1108, 1110, 1128, 1128, 1143, 1148, 1170, 1184]}, "dispersion_cm-1": {"(ζ, 0, 0)": {"ζ = 0": [0, 0, 0, 68, 82, 91, 98, 106, 106, 118, 125, 129, 134, 139, 141, 152, 153, 161, 176, 176, 188, 189, 197, 205, 211, 216, 225, 229, 238, 249, 258, 267, 278, 285, 285, 312, 342, 351, 354, 360, 366, 375, 425, 430, 480, 482, 514, 523, 525, 530, 541, 545, 575, 577, 620, 626, 725, 745, 886, 887, 986, 988, 1026, 1042, 1106, 1107, 1109, 1122, 1128, 1154, 1165, 1204], "ζ = 1/4*": [44, 52, 65, 89, 91, 100, 103, 108, 116, 117, 124, 126, 134, 138, 142, 148, 158, 167, 170, 174, 183, 187, 195, 208, 217, 224, 229, 232, 240, 246, 255, 264, 266, 272, 286, 304, 344, 354, 357, 357, 367, 373, 427, 432, 479, 481, 515, 520, 530, 532, 541, 543, 575, 577, 620, 624, 727, 742, 882, 884, 986, 987, 1027, 1038, 1109, 1113, 1114, 1120, 1136, 1147, 1172, 1202], "ζ = 1/2": [57, 62, 79, 84, 100, 100, 107, 112, 113, 125, 125, 130, 132, 138, 150, 155, 162, 167, 170, 180, 190, 195, 207, 211, 215, 224, 226, 229, 232, 248, 250, 254, 258, 266, 291, 294, 349, 351, 358, 358, 368, 371, 429, 434, 478, 479, 517, 518, 532, 534, 542, 543, 577, 578, 620, 622, 732, 736, 878, 880, 985, 985, 1030, 1032, 1110, 1116, 1121, 1125, 1138, 1138, 1190, 1194]}, "(0, ζ, 0)": {"ζ = 0": [0, 0, 0, 68, 82, 91, 101, 106, 109, 118, 125, 129, 134, 141, 148, 152, 153, 161, 168, 176, 189, 190, 198, 205, 211, 215, 223, 229, 234, 238, 258, 264, 273, 278, 285, 314, 344, 351, 354, 360, 366, 375, 418, 430, 482, 482, 521, 525, 530, 536, 545, 557, 573, 575, 620, 626, 730, 745, 886, 926, 986, 988, 1030, 1042, 1107, 1108, 1109, 1111, 1122, 1151, 1154, 1195], "ζ = 1/4*": [40, 48, 60, 70, 92, 95, 102, 108, 115, 121, 124, 130, 135, 139, 146, 147, 155, 160, 166, 177, 183, 190, 195, 201, 209, 217, 219, 227, 233, 237, 249, 262, 265, 271, 295, 310, 347, 352, 353, 364, 371, 374, 419, 429, 483, 484, 521, 527, 529, 535, 542, 565, 573, 573, 620, 626, 727, 746, 895, 924, 986, 989, 1030, 1041, 1106, 1107, 1112, 1113, 1123, 1146, 1153, 1194], "ζ = 1/2": [54, 81, 83, 91, 95, 97, 103, 108, 112, 115, 124, 130, 131, 143, 144, 148, 157, 162, 162, 178, 180, 192, 195, 201, 209, 211, 217, 219, 229, 237, 245, 250, 260, 272, 297, 311, 349, 353, 358, 360, 372, 378, 421, 426, 483, 485, 521, 528, 531, 534, 544, 567, 571, 574, 619, 627, 725, 747, 910, 917, 987, 988, 1029, 1041, 1106, 1107, 1114, 1116, 1127, 1134, 1153, 1194]}, "(0, 0, ζ)": {"ζ = 0": [0, 0, 0, 68, 82, 91, 98, 106, 110, 119, 125, 129, 134, 140, 141, 151, 153, 161, 164, 176, 189, 193, 198, 205, 211, 215, 226, 229, 232, 238, 258, 267, 278, 281, 285, 318, 342, 354, 354, 360, 366, 379, 418, 430, 482, 485, 518, 525, 528, 530, 542, 545, 570, 575, 620, 626, 734, 745, 886, 897, 986, 988, 1029, 1042, 1107, 1108, 1109, 1113, 1122, 1154, 1166, 1198], "ζ = 1/4*": [28, 30, 58, 73, 75, 90, 100, 109, 110, 120, 123, 127, 132, 136, 146, 153, 159, 160, 165, 174, 186, 193, 196, 204, 206, 212, 219, 227, 237, 243, 255, 269, 274, 282, 285, 309, 345, 352, 354, 360, 370, 379, 420, 429, 481, 486, 519, 524, 527, 532, 544, 546, 570, 574, 620, 625, 735, 745, 888, 897, 986, 988, 1029, 1041, 1107, 1107, 1112, 1113, 1122, 1142, 1174, 1197], "ζ = 1/2": [48, 53, 57, 63, 86, 93, 100, 116, 118, 119, 126, 129, 134, 136, 141, 147, 157, 161, 168, 169, 180, 190, 195, 204, 204, 211, 225, 230, 230, 242, 253, 264, 281, 285, 290, 292, 349, 351, 354, 359, 372, 379, 421, 428, 481, 486, 522, 522, 525, 534, 545, 547, 570, 573, 621, 623, 735, 745, 890, 895, 986, 988, 1029, 1041, 1107, 1108, 1113, 1117, 1124, 1131, 1178, 1197]}}, "density_of_states": {"bin_width_cm-1": 100, "percent_of_modes": [8, 24, 17, 9, 6, 11, 3, 3, 2, 4, 3, 11, 0]}, "mean_frequency_cm-1": 446, "mean_frequency_by_element_cm-1": {"Na": 173, "Ca": 225, "P": 638, "O": 501}, "debye_temperature_of_the_mean_frequency_K": 856, "widest_gap_cm-1": 131, "branch_groups": [{"branches": 36, "range_cm-1": [0, 319], "kinetic_energy_percent": {"O": 42, "Na": 33, "Ca": 15}}, {"branches": 6, "range_cm-1": [340, 387], "kinetic_energy_percent": {"O": 81, "P": 11}}, {"branches": 2, "range_cm-1": [418, 434], "kinetic_energy_percent": {"O": 97}}, {"branches": 2, "range_cm-1": [477, 490], "kinetic_energy_percent": {"O": 91}}, {"branches": 8, "range_cm-1": [513, 586], "kinetic_energy_percent": {"O": 73, "P": 25}}, {"branches": 2, "range_cm-1": [618, 627], "kinetic_energy_percent": {"O": 73, "P": 26}}, {"branches": 2, "range_cm-1": [725, 747], "kinetic_energy_percent": {"O": 58, "P": 42}}, {"branches": 2, "range_cm-1": [878, 969], "kinetic_energy_percent": {"O": 78, "P": 21}}, {"branches": 2, "range_cm-1": [984, 998], "kinetic_energy_percent": {"O": 99}}, {"branches": 2, "range_cm-1": [1026, 1042], "kinetic_energy_percent": {"O": 81, "P": 19}}, {"branches": 8, "range_cm-1": [1102, 1206], "kinetic_energy_percent": {"O": 56, "P": 44}}], "zero_point_energy_meV_per_atom": 83.0, "vibrational_free_energy_meV_per_atom": {"50 K": 83, "100 K": 81, "200 K": 71, "298 K": 55, "600 K": -29, "1000 K": -192}, "vibrational_entropy_J_per_K_mol_atoms": {"50 K": 1.5, "100 K": 5.3, "200 K": 13.0, "298 K": 19.3, "600 K": 33.1, "1000 K": 44.8}, "isochoric_heat_capacity_J_per_K_mol_atoms": {"50 K": 3.3, "100 K": 8.2, "200 K": 14.0, "298 K": 17.3, "600 K": 21.9, "1000 K": 23.7}, "isochoric_specific_heat_at_298_K_J_per_g_K": 0.797, "mean_on_site_force_constant_N_per_m": {"Na": 47, "Ca": 141, "P": 1033, "O": 348}, "rms_displacement_along_one_axis_at_298_K_Å": {"Na": 0.136, "Ca": 0.094, "P": 0.087, "O": 0.116}, "rms_displacement_along_one_axis_at_0_K_Å": {"Na": 0.071, "Ca": 0.049, "P": 0.044, "O": 0.063}, "rms_displacement_by_axis_at_298_K_Å": {"Na": {"a": 0.127, "b": 0.15, "c": 0.14}, "Ca": {"a": 0.101, "b": 0.087, "c": 0.089}, "P": {"a": 0.086, "b": 0.088, "c": 0.086}, "O": {"a": 0.119, "b": 0.113, "c": 0.115}}}, "structure": {"cell": {"a": 5.393, "b": 7.084, "c": 8.847, "alpha": 68.86, "beta": 89.38, "gamma": 89.13}, "sites": [["Na", "2i", 0.2366, 0.3695, 0.0524], ["Na", "2i", 0.27, 0.2948, 0.4844], ["Ca", "2i", 0.2339, 0.7499, 0.2172], ["P", "2i", 0.2474, 0.6179, 0.6727], ["P", "2i", 0.2914, 0.9286, 0.8102], ["O", "2i", 0.0113, 0.4473, 0.2618], ["O", "2i", 0.1592, 0.1323, 0.7488], ["O", "2i", 0.1656, 0.7695, 0.9535], ["O", "2i", 0.2722, 0.8531, 0.6563], ["O", "2i", 0.2825, 0.6294, 0.4989], ["O", "2i", 0.4329, 0.0546, 0.1639], ["O", "2i", 0.4554, 0.5021, 0.7845]], "relaxed_in": "r²SCAN", "starting_structure": "a measured one from the Crystallography Open Database"}, "ground_state": {"method": "r²SCAN", "program": "dft", "energy_above_hull_meV_per_atom": 1, "magnetic_order": "none"}, "notes_on_the_results": {"notes": ["The zone's boundary is listed only where a wave doubles the cell. The softest mode there has 50% of its kinetic energy on O, 19% on Na, 17% on P and 13% on Ca. O moves furthest."]}, "run_times": {"this_property": ["r²SCAN single point, 334 runs: from 8 s (24 atoms, 64 k-points) to 34 s (48 atoms, 32 k-points) on 16 vCPUs (AMD EPYC), summing to 1.9 h.", "r²SCAN DFPT permittivity and Born charges with their ground state (24 atoms, 36 k-points, further k-points of its own for the field's response): 22 s on 16 vCPUs (AMD EPYC).", "phonopy, phonon spectrum and thermal properties from given force constants (24 atoms): 13 s on 4 vCPUs (AMD EPYC).", "phonopy, phonon density of states from given force constants (24 atoms): 8 s on 4 vCPUs (AMD EPYC).", "phonopy, phonon dispersion from given force constants (24 atoms): 2 s on 4 vCPUs (AMD EPYC).", "Together these used 31 vCPU-hours."]}}